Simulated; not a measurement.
{"fragment": "MoO(OH)Cl2", "formula": "MoHO2Cl2", "face": "Mo(111)", "about": "Part of a network of reactions for the thermal atomic layer deposition of Mo on itself. The slab was cut from the crystal at rev-vdW-DF2's lattice (a = 3.149 Å), and is 9.7 Å thick, with its lowest 50% of atoms held. In rev-vdW-DF2 its surface energy is 8% above that of the lowest face that was tried, (110). In rev-vdW-DF2's tests of this slab with Cl, CO and an adatom, a finer k-mesh than the energies' moved an energy of adsorption by up to 0.03 eV (1.5%), a wider cell (where the site was the same) by 0.010 eV (0.6%), and more held layers by 0.06 eV (3.7%), where the percentages are of those energies' mean size.", "method": "Plane-wave PAW DFT. rev-vdW-DF2 made the structures and vibrations, from starts that learned potentials proposed, and r²SCAN+rVV10, optB88-vdW and RPBE are single points on those structures. optB88-vdW is close kin to rev-vdW-DF2, so their agreement shows little, and RPBE has no dispersion, so it binds large fragments too weakly. A star marks what is adsorbed. Each fragment is alone in its cell on a clean face, where a film that grows is crowded and rough. Energies are electronic, with no zero-point energy unless they say so. The slab is Mo84, with its lowest 42 atoms held, in a cell of 1.20 nm² by 25 Å, with a dipole correction. Its k-mesh is 2×2 shifted for structures and 3×3 shifted for energies, which are extrapolated from a Gaussian smearing of 0.2 eV. Each energy had a search for lower electronic states. rev-vdW-DF2's also tested for a magnet, and the other methods have spin only where it found one. Free molecules and solids were relaxed in rev-vdW-DF2 too, in cells and meshes of their own, and each method has one cutoff for them and the slab. Atoms count as bonded within 1.22 times the sum of their covalent radii plus 0.1 Å, and hollows of different stacking aren't told apart. Wavenumbers are with the slab held still, so by the reduced mass the stretch of a bond to one of its atoms is too low, by up to about half where that atom is much the lighter.", "search": "The learned potential PET-MAD relaxed 112 starts, which were made by docking it at random sites. It then tried 96 changes to the lowest. Another learned potential relaxed 144 more starts. DFT relaxed 2 of the proposed structures.", "known_errors": ["Against 9 binding energies of H, O and small molecules on Ru, Rh and Ir, derived from measurements, the mean absolute error was 0.33 eV (29% of the mean size) in rev-vdW-DF2, 0.49 (43%) in r²SCAN+rVV10, 0.33 (29%) in optB88-vdW and 0.29 (25%) in RPBE. In rev-vdW-DF2, all of them were too strong. RPBE's error is mostly that of NH₃ and two alkanes, which it binds too weakly or not at all. In rev-vdW-DF2, 7 differences between them of over 0.2 eV (0.61 on average) were 25% off, and 100% had the right sign. So rev-vdW-DF2 missed our pass mark (0.2 eV and 25%, with differences under 50% off and 85% right in sign). Trends between faces are barely tested. No measured case had a halogen, a precursor or a large ligand, or was on Mo or a compound.", "In all 26 whole reactions that were checked against tabulated enthalpies (of metal halides, carbonyls and RuO₄), all four methods put the way from the gaseous precursor to the film too far uphill, by a mean 1.6 to 1.9 eV a molecule (47% to 57% of the mean size). Their spread doesn't show this error, and how it's shared among the steps is unknown.", "A random 75 early fragments were searched again, about three times as hard and from another seed. In rev-vdW-DF2 that found a state over 0.1 eV lower (3% of a mean formation energy) in 6 of them, by at most 0.8 eV. The larger ones among them had had about 50 to 65 starts on PET-MAD, where later ones have 112."], "first_starts_that_became_something_else_on_PET-MAD": {"MoO(OH)Cl* + Cl*": 54, "MoO(OH)* + 2 Cl*": 9, "MoOCl2* + OH*": 4, "MoHO2Cl2*": 1}, "formation_energy_eV": {"reaction": "Mo(solid) + 2 HCl(g) + 2 H2O(g) → MoO(OH)Cl2* + 2.5 H2(g)", "rev-vdW-DF2": -6.69, "r²SCAN+rVV10": -7.29, "optB88-vdW": -6.89, "RPBE": -4.93, "range": "2.36 eV, 37% of their mean size (0.60 eV without RPBE)", "signs": "agree"}, "in_rev-vdW-DF2": {"bonded": "Mo to 7 Mo; Cl to 2 Mo (×2); O to 1 Mo; O to 2 Mo", "bonds_to_the_slab_Å": {"Mo1–Mo(s)": [2.54, 2.77, 2.82, 2.92, 2.99, 3.0, 3.2], "Cl2–Mo(s)": [2.58, 2.6], "Cl3–Mo(s)": [2.52, 2.57], "O4–Mo(s)": [2.06], "O6–Mo(s)": [2.01, 2.15]}, "own_bonds_Å": {"Mo1–Cl2": 2.65, "Mo1–Cl3": 2.55, "Mo1–O4": 2.15, "O4–H5": 0.98, "Mo1–O6": 2.02}, "bader_charge_e": -1.94, "bader_charges_e": {"Mo1": 0.9, "Cl2": -0.62, "Cl3": -0.59, "O4": -1.12, "H5": 0.56, "O6": -1.08}, "work_function_eV": {"clean": 4.27, "with_it": 4.27}, "d_band_centre_of_the_bonded_atoms_when_clean_eV": -0.17, "largest_move_of_a_slab_atom_Å": 0.26, "wavenumbers_cm-1": "92 101 121 147 159 179 185 205 214 248 300 327 451 456 492 584 709 3603", "structure_Å": "Mo1 0.00 0.00 1.02; Cl2 1.30 -2.15 1.86; Cl3 2.14 1.14 1.80; O4 -0.79 1.71 2.07; H5 -1.64 1.48 2.49; O6 -1.92 -0.55 1.26; Mo(s) 0.02 -0.12 -1.52; Mo(s) 1.70 1.82 -0.64; Mo(s) -2.51 0.36 -0.60; Mo(s) 0.84 -2.60 -0.64; Mo(s) -1.73 -2.16 0.07; Mo(s) -0.90 2.47 0.16; Mo(s) 2.58 -0.69 0.13"}, "doubts": ["Some of these results are doubtful; see the notes after them."], "notes_on_the_results": {"doubts": ["In DFT 1 of its 2 starts didn't stay whole, and the lowest of those became MoO(OH)Cl* + Cl*, so this minimum may be a high and short-lived one, whose energy is no guide to how strongly the face binds it."]}, "run_times": ["a search for a fragment's poses with the learned potential PET-MAD (90 atoms): 750 s on 16 vCPUs (AMD EPYC).", "relaxations with a learned potential, and not DFT (90 atoms): 39 s on one shared H100.", "rev-vdW-DF2 relaxation of a slab, 3 runs (84 to 90 atoms): 71 to 381 s each on 16 vCPUs (AMD EPYC, Intel Xeon).", "rev-vdW-DF2 single point on a slab, with a search for lower electronic states, 3 runs (84 to 90 atoms): 55 to 929 s each on 16 vCPUs (AMD EPYC, Intel Xeon).", "r²SCAN+rVV10 single point on a slab, with a search for lower electronic states, 2 runs (84 to 90 atoms): 183 to 461 s each on 16 vCPUs (AMD EPYC).", "optB88-vdW single point on a slab, with a search for lower electronic states, 2 runs (84 to 90 atoms): 69 to 81 s each on 16 vCPUs (AMD EPYC, Intel Xeon).", "RPBE single point on a slab, with a search for lower electronic states, 2 runs (84 to 90 atoms): 70 to 168 s each on 16 vCPUs (AMD EPYC, Intel Xeon).", "rev-vdW-DF2 force constants of an adsorbate by finite differences in the DFT code (90 atoms): 845 s on 16 vCPUs (Intel Xeon)."]}